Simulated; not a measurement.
{"material": "amorphous Al₂O₃", "defect": "C in place of Al", "method": "These results are calculated by density functional theory, in the hybrid HSE06 unless a key names another functional. The film is modelled by 6 periodic cells, with no surface, which were chosen from 8 for a low energy and a wide gap. First the learned potential PET-MAD-S 1.6 quenched them from the melt at about 60 K/ps, with springs to keep hot anions from pairing. r²SCAN then aged each by keeping whichever of over 100 local disturbances lowered it, and r²SCAN+rVV10 relaxed it to zero stress. Plain r²SCAN then relaxed its atoms once more. Each site is a random Al atom of a cell. The film only relaxes about the defect, and isn't melted or annealed with it, so an impurity that was there during growth may be bonded otherwise. Our plane-wave PAW DFT code relaxed each charge at fixed volume and spin, first in r²SCAN (500 eV) from distorted starts and from the neighbouring charges' structures, and then in HSE06 (450 eV) from the best of those, at the k-point (¼, ¼, ¼), with Γ too for the band edges. Spin–orbit coupling and zero-point motion are left out. Charged cells have Kumagai and Oba's correction, and vertical levels that of Gake et al., both in our own code, with the film's dielectric constants from perturbation theory in r²SCAN, at Γ in one to three of its cells.", "known_error": "In our tests, mostly on vacancies, H and main-group guests in oxides and nitrides, a site's thermodynamic level in HSE06 moved by 0.05 eV in VASP at the same structures (root mean square), by 0.2 in a cell four times as large, and by 0.2 with 60% more starts, which moved a mean of six sites by 0.1. Most hardly moved, and a few by 1 eV or more. Those starts moved HSE06's vertical levels by 0.4 eV, and formation energies in both HSE06 and r²SCAN by 0.2, apart from two sites in Si₃N₄. Where we compared them, HSE06's gaps of such cells lay from about 1.5 eV under measured ones (SiO₂ and AlN) to about 1 over (Nb₂O₅), so whether a level near an edge is in a real film's gap isn't settled.", "check_against_measurements": "In HSE06, eleven vertical levels in amorphous oxides were 0.9 eV from measured absorption, photoemission and detrapping energies (root mean square), which misses our bar of 0.6, though an absorption also has the attraction that these leave out. The error in a change was 1.2 eV, against 2.1 for predicting none. HSE06's thermodynamic levels in two silicate glasses failed against redox potentials in melts: under 80% of pairs were in order, and changes were worse than predicting none. A melt compensates each charge and these cells don't, and the errors follow the defect's charge, by about 1 eV for each unit.", "definitions": "A level is the Fermi level at which two relaxed charges are equal in energy, whatever barrier lies between them. A vertical level keeps the atoms of its first charge, and has no attraction between electron and hole. Each method's edges are its own highest filled and lowest empty levels of the same cell with nothing added. They can be tail states, and they and the film's own traps can lie on the miscoordinated atoms that a fast quench leaves. U is the level at which a charge gains an electron less that at which it loses one. It is given only at sites where every carrier is on or beside the defect, and the spin on the C changes in both steps with no bond between anions made or broken, so its mean needn't be the difference of the mean levels. A carrier counts as spread if under about half of it lies in a sphere of 15 atoms' volume. So small a cell can't hold a shallow, hydrogen-like state. A state with no unpaired electron is spin-restricted. Each method has its own state of each charge, which is the lowest that it found, except that one with a spread carrier has to be 0.7 eV lower to count, and one with a carrier trapped elsewhere 0.5 eV. Charges that weren't tried can be lower, as the film itself can trap further carriers. A bond is any contact within 0.45 Å of the covalent radii's sum that no third atom bridges at over 80°. Formation energies have the Fermi level at the method's own valence edge, and exchange atoms with graphite and fcc Al. They leave out what the glass itself gained, where undoing the defect shows a gain. If the C held all the change, its formal valence would be the charge plus 3. An atom's spin or share is that in its Voronoi cell.", "charges_tried": ["+1", "0", "−1"], "site": "5 of 6", "place_angstrom": [8.54, 0.95, 3.16], "bonds_of_the_Al_that_was_there_in_r2scan": "O at 1.70, O at 1.72, O at 1.75, O at 1.80 Å", "the_host_cells_atoms_by_number_of_bonds_in_r2scan": {"Al": {"4": 24, "5": 18, "6": 2}, "O": {"2": 4, "3": 58, "4": 4}}, "structure_before_relaxing_made_from_the_r2scan_host": {"lattice_angstrom": [[10.76, 0.053, -0.124], [0.053, 10.451, 0.085], [-0.123, 0.085, 10.452]], "positions_angstrom": {"Al1": [5.57, 2.21, 2.63], "Al2": [6.56, 7.58, 10.44], "Al3": [8.26, 2.24, 7.97], "Al4": [1.29, 0.27, 4.81], "Al5": [3.82, 8.8, 1.04], "Al6": [1.55, 2.89, 6.32], "Al7": [9.18, 9.46, 0.87], "Al8": [4.74, 8.93, 8.48], "Al9": [1.46, 7.59, 5.53], "Al10": [5.71, 5.03, 8.74], "Al11": [4.79, 2.95, 6.31], "Al12": [0.52, 2.79, 3.82], "Al13": [7.01, 4.79, 1.19], "Al14": [9.42, 7.19, 7.05], "Al15": [5.37, 8.27, 4.06], "Al16": [2.75, 3.85, 2.06], "Al17": [10.48, 10.25, 8.64], "Al18": [10.44, 5.08, 5.86], "Al19": [2.83, 6.94, 2.74], "Al20": [4.54, 10.47, 5.92], "Al21": [7.46, 10.22, 8.78], "Al22": [10.41, 4.63, 1.31], "Al23": [8.62, 9.51, 6.16], "Al24": [3.4, 6.16, 10.21], "Al25": [3.14, 4.82, 4.74], "Al26": [3.12, 3.59, 9.37], "Al27": [5.78, 2.25, 10.0], "Al28": [2.93, 1.21, 8.31], "Al29": [8.92, 5.18, 9.27], "Al30": [6.13, 7.31, 6.44], "Al31": [6.01, 5.14, 3.85], "Al32": [3.06, 6.56, 7.48], "Al33": [6.32, 10.14, 1.97], "Al34": [1.05, 0.19, 1.58], "Al35": [1.97, 8.87, 8.66], "Al36": [7.49, 4.44, 6.65], "Al37": [0.41, 7.01, 9.93], "Al38": [7.26, 1.35, 5.45], "Al39": [3.32, 0.72, 3.01], "Al40": [8.61, 3.69, 3.66], "Al41": [7.81, 7.52, 2.64], "Al42": [0.09, 2.44, 9.64], "Al43": [0.0, 8.19, 3.4], "O44": [5.49, 1.46, 5.67], "O45": [1.37, 1.04, 3.14], "O46": [6.76, 8.82, 3.2], "O47": [6.01, 1.39, 1.1], "O48": [0.59, 1.65, 5.54], "O49": [2.71, 6.13, 5.79], "O50": [1.42, 7.17, 3.69], "O51": [3.29, 5.27, 3.04], "O52": [8.05, 2.66, 6.27], "O53": [7.42, 4.56, 4.71], "O54": [8.45, 0.11, 4.7], "O55": [7.04, 1.45, 9.08], "O56": [8.14, 3.91, 8.41], "O57": [0.55, 8.76, 9.71], "O58": [2.18, 8.19, 7.05], "O59": [5.66, 6.67, 4.78], "O60": [8.12, 8.06, 0.96], "O61": [2.06, 6.72, 9.09], "O62": [5.58, 8.93, 0.88], "O63": [3.78, 5.03, 8.49], "O64": [10.69, 9.37, 1.88], "O65": [9.83, 6.63, 8.74], "O66": [9.94, 9.14, 7.24], "O67": [5.09, 0.41, 3.1], "O68": [5.96, 3.98, 10.24], "O69": [1.73, 2.61, 9.02], "O70": [7.2, 2.04, 3.66], "O71": [0.63, 9.15, 4.82], "O72": [3.06, 0.19, 4.79], "O73": [4.6, 7.49, 7.51], "O74": [3.69, 2.42, 2.53], "O75": [8.96, 9.92, 9.63], "O76": [0.31, 1.04, 0.32], "O77": [3.44, 9.02, 9.66], "O78": [9.87, 1.58, 8.32], "O79": [6.56, 5.89, 7.41], "O80": [1.49, 0.12, 8.21], "O81": [6.68, 6.2, 2.35], "O82": [2.82, 10.17, 1.64], "O83": [3.09, 4.43, 0.42], "O84": [3.17, 2.38, 6.88], "O85": [5.46, 9.03, 5.64], "O86": [3.96, 8.22, 3.06], "O87": [7.87, 7.94, 6.38], "O88": [8.11, 0.08, 1.75], "O89": [8.69, 4.37, 1.95], "O90": [10.12, 4.03, 10.1], "O91": [0.2, 6.18, 1.0], "O92": [7.58, 5.92, 10.23], "O93": [5.14, 6.53, 10.01], "O94": [4.21, 10.43, 7.67], "O95": [2.98, 7.2, 1.03], "O96": [8.94, 5.47, 6.64], "O97": [10.19, 4.22, 4.36], "O98": [4.72, 4.14, 5.0], "O99": [0.75, 4.2, 7.04], "O100": [7.59, 0.22, 7.0], "O101": [0.03, 6.78, 6.06], "O102": [9.26, 7.51, 3.5], "O103": [5.93, 3.94, 2.46], "O104": [5.82, 3.59, 7.51], "O105": [4.11, 2.1, 9.4], "O106": [0.99, 3.67, 2.22], "O107": [6.44, 8.82, 8.99], "O108": [2.01, 3.51, 4.68], "O109": [9.7, 2.19, 3.15], "C110": [8.54, 0.95, 3.16]}}, "gap_in_hse06_ev": 5.31, "gap_in_r2scan_ev": 4.22, "levels": [{"charges": "+1/0", "above_valence_edge_in_hse06_ev": 3.89, "below_conduction_edge_in_hse06_ev": 1.42, "above_valence_edge_in_r2scan_ev": 2.81}, {"charges": "0/−1", "above_valence_edge_in_hse06_ev": 3.28, "below_conduction_edge_in_hse06_ev": 2.03, "above_valence_edge_in_r2scan_ev": 2.46}, {"charges": "+1/−1", "above_valence_edge_in_hse06_ev": 3.58, "below_conduction_edge_in_hse06_ev": 1.73, "above_valence_edge_in_r2scan_ev": 2.64}], "vertical_levels": [{"from_charge": "0", "to_charge": "+1", "above_valence_edge_in_hse06_ev": 0.88, "below_conduction_edge_in_hse06_ev": 4.43}, {"from_charge": "0", "to_charge": "−1", "above_valence_edge_in_hse06_ev": 5.93, "below_conduction_edge_in_hse06_ev": -0.62, "notes_on_hse06": ["Here it lies within the conduction band."]}, {"from_charge": "−1", "to_charge": "0", "above_valence_edge_in_hse06_ev": 0.34, "below_conduction_edge_in_hse06_ev": 4.97}], "u_by_charge_in_hse06_ev": {"0": -0.61}, "states_in_hse06": [{"charge": "+1", "unpaired_electrons": 0, "lowest_of_the_charges_tried_at_fermi_levels": "below 3.58 eV", "formation_energy_in_r2scan_ev": 4.89, "correction_included_in_hse06_ev": 0.15, "bonds_of_the_added_C": "O at 1.24, O at 1.30, O at 1.32 Å", "unpaired_electrons_tried_in_either_method": [0], "starts": {"HSE06": 2, "r²SCAN": 7}, "largest_force_ev_per_angstrom": 0.045, "relaxed_positions_of_atoms_that_moved_over_0.15_angstrom": {"Al1": [5.37, 2.27, 2.37], "Al38": [7.37, 1.2, 5.59], "Al40": [8.43, 3.82, 3.64], "O60": [8.03, 8.27, 1.05], "O67": [5.11, 0.6, 3.09], "O70": [7.76, 2.09, 3.29], "O74": [3.59, 2.45, 2.39], "O88": [8.2, 0.33, 1.97], "O97": [10.05, 3.94, 4.32], "O109": [9.83, 1.63, 2.73], "C110": [8.63, 1.33, 2.71]}}, {"charge": "0", "unpaired_electrons": 1, "carriers": "on or beside the defect", "formation_energy_in_r2scan_ev": 7.7, "bonds_of_the_added_C": "O at 1.33, O at 1.39, O at 1.41 Å", "atoms_with_most_spin": [{"atom": "C110", "spin": 0.65}], "unpaired_electrons_tried_in_either_method": [1], "starts": {"HSE06": 1, "r²SCAN": 16}, "largest_force_ev_per_angstrom": 0.009, "relaxed_positions_of_atoms_that_moved_over_0.15_angstrom": {"Al7": [9.27, 9.59, 0.92], "Al12": [0.44, 2.65, 3.83], "Al18": [10.36, 4.97, 5.78], "Al23": [8.66, 9.5, 6.01], "Al40": [8.39, 3.53, 3.66], "O47": [6.18, 1.41, 1.11], "O54": [8.49, 0.21, 4.51], "O60": [8.11, 8.26, 1.0], "O64": [10.82, 9.28, 1.8], "O70": [7.07, 2.22, 3.73], "O88": [8.39, 0.15, 2.15], "O97": [10.04, 3.99, 4.32], "O99": [0.64, 4.09, 7.0], "O100": [7.62, 0.19, 6.84], "O109": [9.54, 1.83, 3.24], "C110": [9.07, 0.58, 3.28]}}, {"charge": "−1", "unpaired_electrons": 0, "carriers": "on or beside the defect", "lowest_of_the_charges_tried_at_fermi_levels": "above 3.58 eV", "formation_energy_in_r2scan_ev": 10.16, "correction_included_in_hse06_ev": 0.29, "bonds_of_the_added_C": "O at 1.28, O at 1.30, Al at 2.12 Å", "unpaired_electrons_tried_in_either_method": [0, 2], "starts": {"HSE06": 1, "r²SCAN": 24}, "largest_force_ev_per_angstrom": 0.017, "relaxed_positions_of_atoms_that_moved_over_0.15_angstrom": {"Al3": [8.2, 2.1, 7.86], "Al7": [9.32, 9.42, 0.91], "Al21": [7.49, 10.22, 8.94], "Al33": [6.17, 10.19, 2.07], "Al34": [0.86, 0.26, 1.67], "Al38": [7.32, 1.39, 5.14], "Al40": [8.41, 3.58, 3.61], "O60": [8.03, 8.25, 1.02], "O64": [10.86, 9.11, 1.75], "O70": [7.13, 2.25, 3.61], "O76": [0.5, 0.92, 0.12], "O88": [8.66, 0.39, 1.82], "O97": [10.05, 4.02, 4.33], "O100": [7.69, 0.28, 7.23], "O109": [9.66, 2.02, 2.98], "C110": [9.74, 0.98, 2.24]}}]}